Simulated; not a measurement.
{"formula": "Mg2CuAu8", "space_group": "Immm", "property": "electric field gradients and quadrupole couplings", "method": {"name": "r²SCAN", "program": "dft", "known_error": "These runs use's own PAW data, which differ from the ground state's."}, "notes": ["The gradients are for atoms at rest. Vzz is the tensor's principal value of largest size. A coupling is the size of eQVzz/h, for the isotope's tabulated quadrupole moment Q (Stone, IAEA, INDC(NDS)-0833, 2021). A site's number counts its element's sites in the structure's order.", "Spin–orbit coupling is left out, which can move the gradients at and beside Au. In our tests it moved some heavy elements' by next to nothing, and Bi's in Bi₂Se₃ by over half."], "caution": "Some of these results are doubtful; see the notes after them.", "values": {"sites": {"Mg": {"Vzz_1e21_V_per_m2": -1.22, "asymmetry": 0.26, "isotope": "25Mg", "quadrupole_coupling_size_MHz": 5.86, "highest_NQR_line_MHz": 1.74}, "Cu": {"Vzz_1e21_V_per_m2": 0.97, "asymmetry": 0.12, "isotope": "63Cu", "quadrupole_coupling_size_MHz": 5.17, "highest_NQR_line_MHz": 2.59}, "Au1": {"Vzz_1e21_V_per_m2": 6.5, "asymmetry": 0.59, "Vzz_axis": "along b (towards a neighbouring Au)", "isotope": "197Au", "quadrupole_coupling_size_MHz": 86.0, "highest_NQR_line_MHz": 45.5}, "Au2": {"Vzz_1e21_V_per_m2": -8.34, "asymmetry": 0.01, "Vzz_axis": "along c", "isotope": "197Au", "quadrupole_coupling_size_MHz": 110, "highest_NQR_line_MHz": 55.2}, "Au3": {"Vzz_1e21_V_per_m2": -13.9, "asymmetry": 0.84, "Vzz_axis": "towards a neighbouring Cu", "isotope": "197Au", "quadrupole_coupling_size_MHz": 184, "highest_NQR_line_MHz": 103}}}, "structure": {"cell": {"a": 4.535, "b": 6.223, "c": 13.541}, "sites": [["Mg", "4i", 0, 0, 0.3081], ["Cu", "2a", 0, 0, 0], ["Au", "4h", 0, 0.2375, 0.5], ["Au", "4j", 0.5, 0, 0.1781], ["Au", "8l", 0, 0.2755, 0.1362]], "relaxed_in": "r²SCAN", "starting_structure": "a calculated one from the Alexandria database"}, "ground_state": {"method": "r²SCAN", "program": "dft", "energy_above_hull_meV_per_atom": 51, "magnetic_order": "none"}, "notes_on_the_results": {"notes": ["By Löwdin's projections in the DFT code, Au1's d orbitals hold 9.80 electrons, and dxy + dx²−y² − (dxz + dyz)/2 − dz² is −0.02, with z along the axis of Vzz; Au2's d orbitals hold 9.79 electrons, and dxy + dx²−y² − (dxz + dyz)/2 − dz² is +0.01, with z along the axis of Vzz; Au3's d orbitals hold 9.80 electrons, and dxy + dx²−y² − (dxz + dyz)/2 − dz² is +0.03, with z along the axis of Vzz. These counts move charge from anions to cations, so they compare only between sites with like neighbours, and to about 0.03 electron. A positive imbalance makes Vzz more positive, but uneven p orbitals, which aren't counted, often outweigh it.", "The gradient at Au1, Au2 and Au3 is less sure than the known error says. Those of linear gold(I) were 11 to 38% too small, and those of square-planar gold(III) up to 1.9 mm/s off, most of all where the measured one is near zero.", "At Mg and Cu, a coarser mesh of k-points may change the gradient by up to a quarter, or by 0.04 × 10²¹ V/m² where it is small.", "Where the asymmetry is near 1, Vzz's sign and axis say little."]}, "run_times": {"this_property": ["r²SCAN single point with electric field gradients (11 atoms, 960 k-points): 2.4 min on 4 vCPUs (Intel Xeon).", "r²SCAN single point with electric field gradients on a coarser k-mesh as a check (11 atoms, 480 k-points): 1.9 min on 4 vCPUs (Intel Xeon).", "r²SCAN single point (11 atoms, 480 k-points): 74 s on 4 vCPUs (Intel Xeon).", "Together these used 22 vCPU-minutes."]}}